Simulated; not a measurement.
{"step": "cyclo[CH(O)CH2CHCHCHCH]* + O* → cyclo[CCH2CH(O)CHCHCH]* + OH*", "face": "Mo(110)", "about": "Part of a network of reactions for the thermal atomic layer deposition of Mo on itself. The slab was cut from the crystal at rev-vdW-DF2's lattice (a = 3.149 Å), and is 6.7 Å thick, with its lowest 50% of atoms held. In rev-vdW-DF2's tests of this slab with Cl, CO and an adatom, a finer k-mesh than the energies' moved an energy of adsorption by up to 0.03 eV (1.5%), a wider cell (where the site was the same) by 0.02 eV (0.8%), and more held layers by 0.02 eV (0.9%), where the percentages are of those energies' mean size. ", "method": "Plane-wave PAW DFT in our DFT code. rev-vdW-DF2 made the structures and vibrations, from starts that learned potentials proposed, and r²SCAN+rVV10, optB88-vdW and RPBE are single points on those structures. optB88-vdW is close kin to rev-vdW-DF2, so their agreement shows little, and RPBE has no dispersion, so it binds large fragments too weakly. A star marks what is adsorbed. Each fragment is alone in its cell on a clean face, where a film that grows is crowded and rough. Energies are electronic, with no zero-point energy unless they say so. The slab is Mo64, with its lowest 32 atoms held, in a cell of 1.12 nm² by 25 Å, with a dipole correction. Its k-mesh is 2×2 shifted for structures and 3×3 for energies, which are extrapolated from a Gaussian smearing of 0.2 eV. Each energy had a search for lower electronic states. rev-vdW-DF2's also tested for a magnet, and the other methods have spin only where it found one. Wavenumbers are with the slab held still, so by the reduced mass the stretch of a bond to one of its atoms is too low, by up to about half where that atom is much the lighter. Reactants and products are each at their lowest found, and apart, from runs that aren't among those timed here. Atoms count as bonded within 1.22 times the sum of their covalent radii plus 0.1 Å, and hollows of different stacking aren't told apart.", "search": "The learned potential PET-MAD began 18 scans and 40 guesses with the bonds half made, and refined the lowest, which it also tried at 24 other places. Another learned potential climbed from 32 copies of the lowest tops. DFT tried 3 of the lowest paths, and a lower one may exist. Moves between sites and conformers are taken to be faster than the step. One calculator jumped between all these structures, which is the likely cause of any warning on its trajectory's energy.", "known_errors": ["Against 15 barriers of small molecules on Ru, Rh, Ir and NiAl, derived from measurements (three are those of functionals that match molecular beams, one of them RPBE), the mean absolute error was 0.41 eV (46% of the mean size) in rev-vdW-DF2, 0.50 (55%) in r²SCAN+rVV10, 0.35 (39%) in optB88-vdW and 0.16 (18%) in RPBE. On average rev-vdW-DF2 put the 7 from the gas 0.56 eV (77%) too low, the 5 splittings on the surface 0.29 eV (31%) too low and the 3 recombinations 0.28 eV (22%) too high. In rev-vdW-DF2, 29 differences between them of over 0.2 eV (0.87 on average) were 58% off, and 86% had the right sign. So rev-vdW-DF2 missed our pass mark (0.2 eV and 25%, with differences under 50% off and 85% right in sign). RPBE met it. Trends between faces are barely tested. No measured case had a halogen, a precursor or a large ligand, or was on Mo or a silicide.", "A random 162 steps were searched again on PET-MAD alone, about three times as hard and from another seed. In rev-vdW-DF2 its top was over 0.1 eV lower (about 14% of a typical barrier) in 24, and that much higher in 11. Only 10 of the lower ones were converged saddles that lead to the products, and those were at most 0.5 eV lower.", "As a test of the program alone, VASP made r²SCAN+rVV10 single points on the same structures for 1099 steps of smaller fragments without spin. Its barriers differed from our DFT code's by a mean 0.004 eV (0.6% of their mean size), and by at most 0.03."], "outcome": "The top is a saddle that was converged on DFT's forces, with a negative curvature along its mode. DFT relaxations from its two sides gave the structures before and after it. Those could stop at 0.05 eV/Å, so either may be a shelf and no true minimum.", "top_above_the_reactants_eV": {"rev-vdW-DF2": 1.5, "r²SCAN+rVV10": 1.6, "optB88-vdW": 1.57, "RPBE": 1.53, "range": "0.10 eV, 6% of their mean size (0.10 eV without RPBE)"}, "reaction_energy_eV": {"rev-vdW-DF2": 0.73, "r²SCAN+rVV10": 0.74, "optB88-vdW": 0.76, "RPBE": 0.75, "range": "0.03 eV, 4% of their mean size (0.03 eV without RPBE)", "signs": "agree"}, "rates": {"about": "By transition-state theory, at kT/h over the highest in free energy of the top and the two sides, with no tunnelling, diffusion or count of equivalent paths. Where two fragments meet, a constant is per site, and is to be multiplied by both coverages. The adsorbate's atoms vibrate harmonically on a rigid slab, with imaginary modes and those under 50 cm⁻¹ raised to that, which understates the entropy of what is loosely bound.", "°C": [200, 300, 400], "forward": {"rev-vdW-DF2_zero_point_change_to_the_top_eV": -0.13, "rev-vdW-DF2_prefactor_over_the_top_at_300_°C_per_s": "6.8e+12", "log10_rate_constant_per_s": {"rev-vdW-DF2": [-1.9, 0.7, 2.6], "r²SCAN+rVV10": [-2.9, -0.1, 1.9], "optB88-vdW": [-2.6, 0.2, 2.1], "RPBE": [-2.2, 0.5, 2.4], "range": [1.0, 0.8, 0.7], "range_without_RPBE": [1.0, 0.8, 0.7]}}, "backward": {"rev-vdW-DF2_zero_point_change_to_the_top_eV": -0.12, "rev-vdW-DF2_prefactor_over_the_top_at_300_°C_per_s": "6.2e+12", "log10_rate_constant_per_s": {"rev-vdW-DF2": [5.8, 7.0, 7.9], "r²SCAN+rVV10": [4.9, 6.3, 7.3], "optB88-vdW": [5.5, 6.8, 7.7], "RPBE": [5.7, 7.0, 7.9], "range": [0.9, 0.7, 0.6], "range_without_RPBE": [0.9, 0.7, 0.6]}}}, "in_rev-vdW-DF2": {"apart": {"cyclo[CH(O)CH2CHCHCHCH]*": "O to 3 Mo; C to 2 Mo (×2); C to 1 Mo; C to 3 Mo; H to 1 Mo", "O*": "O to 3 Mo", "OH*": "O to 3 Mo", "cyclo[CCH2CH(O)CHCHCH]*": "O to 3 Mo; C to 1 Mo (×2); C to 2 Mo; C to 3 Mo"}, "along_the_path": {"before": {"eV_against_the_top_on_the_structures_mesh": -1.29, "parting_C10–H11_Å": 1.11, "forming_H11–O15_Å": 2.3, "bonded": "O to 3 Mo (×2); C to 2 Mo (×2); C to 1 Mo; C to 3 Mo"}, "top": {"eV_against_the_top_on_the_structures_mesh": 0.0, "parting_C10–H11_Å": 1.6, "forming_H11–O15_Å": 1.23, "bonded": "O to 3 Mo (×2); C to 1 Mo (×2); C to 2 Mo; C to 3 Mo; H to 1 Mo"}, "after": {"eV_against_the_top_on_the_structures_mesh": -0.58, "parting_C10–H11_Å": 3.14, "forming_H11–O15_Å": 0.97, "bonded": "O to 3 Mo (×2); C to 1 Mo (×2); C to 2 Mo; C to 3 Mo"}}, "at_the_top": {"bonds_to_the_slab_Å": {"O1–Mo(s)": [2.14, 2.19, 2.2], "C4–Mo(s)": [2.37], "C6–Mo(s)": [2.24], "C8–Mo(s)": [2.23, 2.56], "C10–Mo(s)": [2.22, 2.46, 2.59], "H11–Mo(s)": [2.0], "O15–Mo(s)": [2.07, 2.2, 2.24]}, "own_bonds_Å": {"O1–C2": 1.49, "C2–C4": 1.52, "C4–C6": 1.45, "C6–C8": 1.44, "C8–C10": 1.48, "C2–C12": 1.53, "C10–C12": 1.54, "H11–O15": 1.23}, "bader_charge_e": -2.49, "bader_charges_e": {"O1": -1.11, "C2": 0.41, "C4": -0.24, "C6": -0.16, "C8": -0.26, "C10": -0.57, "C12": 0.03, "O15": -1.11}, "work_function_eV": {"clean": 4.84, "with_it": 4.01}, "d_band_centre_of_the_bonded_atoms_when_clean_eV": -0.21, "largest_move_of_a_slab_atom_Å": 0.25, "wavenumbers_cm-1": "1477i 147 165 198 243 287 294 318 324 355 418 427 451 490 528 580 648 743 768 797 810 827 875 908 948 974 999 1012 1081 1109 1146 1203 1230 1247 1282 1328 1348 1407 1478 2741 2898 2936 2945 3004 3060", "structure_Å": "O1 0.00 0.00 1.41; C2 0.74 -0.44 2.62; H3 0.02 -0.41 3.45; C4 1.23 -1.84 2.31; H5 0.54 -2.64 2.62; C6 2.63 -2.17 2.43; H7 2.98 -3.13 2.82; C8 3.57 -1.16 2.01; H9 4.65 -1.31 2.25; C10 3.02 0.20 1.79; H11 3.94 1.51 1.85; C12 1.91 0.53 2.81; H13 1.55 1.57 2.73; H14 2.31 0.41 3.84; O15 4.38 2.56 1.39; Mo(s) -0.37 -1.72 0.08; Mo(s) -1.37 0.95 0.06; Mo(s) 1.45 0.86 0.01; Mo(s) 2.37 -1.77 0.24; Mo(s) 5.11 -1.73 0.04; Mo(s) 4.16 0.83 -0.01; Mo(s) 5.95 3.35 0.08; Mo(s) 3.14 3.50 0.02"}}, "run_times": ["a search for a fragment's poses with the learned potential PET-MAD (78 atoms): 400 s on 16 vCPUs (AMD EPYC).", "a search for a step's saddles with the learned potential PET-MAD (79 atoms): 434 s on 16 vCPUs (AMD EPYC).", "rev-vdW-DF2 search for a saddle and its ends in our DFT code, with the learned potential PET-MAD choosing the steps, 2 runs (79 atoms): 683 to 791 s each on 16 vCPUs (AMD EPYC).", "rev-vdW-DF2 relaxation of a slab in our DFT code (64 atoms): 29 s on 16 vCPUs (AMD EPYC).", "rev-vdW-DF2 single point on a slab in our DFT code, with a search for lower electronic states, 3 runs (64 to 79 atoms): 20 to 446 s each on 16 vCPUs (AMD EPYC).", "r²SCAN+rVV10 single point on a slab in our DFT code, with a search for lower electronic states, 2 runs (64 to 79 atoms): 166 to 236 s each on 16 vCPUs (AMD EPYC).", "optB88-vdW single point on a slab in our DFT code, with a search for lower electronic states, 2 runs (64 to 79 atoms): 41 to 85 s each on 16 vCPUs (AMD EPYC).", "RPBE single point on a slab in our DFT code, with a search for lower electronic states, 2 runs (64 to 79 atoms): 45 to 78 s each on 16 vCPUs (AMD EPYC).", "searches for saddles and their ends with a learned potential, and not DFT (79 atoms): 19 s on one shared H100.", "rev-vdW-DF2 force constants of an adsorbate by finite differences in our DFT code, 3 runs (79 atoms): 620 to 707 s each on 16 vCPUs (AMD EPYC)."]}